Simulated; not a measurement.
{"formula": "Ba3CaPu2O9", "space_group": "P321", "property": "altermagnetism and spin splitting", "method": {"name": "r²SCAN+U (U = 1 eV on Pu)", "program": "dft", "known_error": "Its classing of a given order agreed with a second analysis for all 137 antiferromagnets in our tests, so it is as sure as the calculated order and structure."}, "notes": ["These values belong to the calculated collinear order, which may well not be the real one, and another order would have others.", "In the calculated order, spins are opposed in all of the Pu–Pu pairs at 4.33 Å and in none at 6.14 Å. The real crystal's pattern can be another.", "The values leave out spin–orbit coupling.", "The remaining notes are on the crystal's structure and ground state.", "The moments on plutonium are the spins alone, without the orbital moment, which opposes the spin and is usually as large or larger. The real moments on plutonium, and their order, may be quite different, or they may vanish.", "An order of f orbitals can distort a crystal far more here than it really does.", "r²SCAN+U can choose the wrong magnetic order, or give one to a crystal that really has none."], "structure": {"cell": {"a": 6.145, "c": 7.529}, "sites": [["Ba", "1a", 0, 0, 0], ["Ba", "2d", "1/3", "2/3", 0.3498], ["Ca", "1b", 0, 0, 0.5], ["Pu", "2d", "1/3", "2/3", 0.8354], ["O", "3e", 0.4452, 0, 0], ["O", "6g", 0.131, 0.7809, 0.6771]], "relaxed_in": "r²SCAN+U (U = 1 eV on Pu)", "starting_structure": "a calculated one from the Alexandria database"}, "values": {"is_altermagnet": false, "largest_spin_moment_within_a_sphere_μB": 2.73, "best_other_order_less_best_altermagnet_meV_per_magnetic_atom": -3.5}, "ground_state": {"method": "r²SCAN+U", "program": "dft", "energy_above_hull_meV_per_atom": 0, "magnetic_order": "antiferromagnetic"}, "notes_on_the_results": {"notes": ["It isn't an altermagnet, since a translation takes one spin's atoms to the other's, which makes the two spins' bands the same at every k-point. Of the orders that were searched, the best altermagnet lies 3.5 meV per Pu higher. That compares the best order of each sort on the structure and k-points of the search's rougher runs, and so leaves out what each gains by relaxing.", "The remaining notes are on the crystal's structure and ground state.", "The crystal's relaxation began in space group P-3m1 with 15 atoms in the primitive cell, and didn't keep that symmetry."]}}